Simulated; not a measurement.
{"formula": "ZrRu4Si2", "space_group": "Pnma", "property": "band gap", "method": {"name": "HSE06, without phonons or spin–orbit coupling, but for the values that name the coupling", "program": "dft", "known_error": "In our tests on 13 compounds of Ru, Rh or Os without moments, to which it gave under 2.3 eV, HSE06's gap was always wider than the measured one, by 0.35 eV on average."}, "notes": ["The change that spin–orbit coupling makes to the gap is from HSE06 made self-consistent with it."], "caution": "Some of these results are doubtful; see the notes after them.", "structure": {"cell": {"a": 16.249, "b": 4.095, "c": 6.029}, "sites": [["Zr", "4c", 0.1398, 0.25, -0.0002], ["Ru", "4c", 0.0703, 0.25, 0.5116], ["Ru", "4c", 0.3145, 0.25, 0.7816], ["Ru", "4c", 0.3136, 0.25, 0.2104], ["Ru", "4c", 0.4634, 0.25, 0.6465], ["Si", "4c", 0.2154, 0.25, 0.4978], ["Si", "4c", 0.4596, 0.25, 0.2483]], "relaxed_in": "r²SCAN", "starting_structure": "a guess, made by putting other elements into another crystal's structure, and relaxing or resizing it with learned potentials"}, "values": {"band_gap_eV": 0.06, "gap_type": "direct", "valence_top_at": "Γ", "conduction_bottom_at": "Γ", "least_direct_gap_eV": 0.06, "band_gap_with_spin_orbit_eV": 0.0}, "ground_state": {"method": "r²SCAN", "program": "dft", "energy_above_hull_meV_per_atom": 0, "band_gap_eV": 0.0, "magnetic_order": "none"}, "notes_on_the_results": {"notes": ["With the coupling, the bands touch or nearly do, so any gap is under 0.05 eV.", "The real crystal may still have a narrow gap.", "The remaining notes are on the crystal's structure and ground state.", "Learned potentials relaxed some other structures of this formula and put them higher, and DFT didn't calculate them, so one may still be lower."]}, "run_times": {"this_property": ["HSE06 single point with band energies, 4 runs (28 atoms, 50 k-points): from 62 s (bands at 8 k-points) to 1.9 min (bands at 6 k-points) on 32 vCPUs (Intel Xeon), summing to 5.9 min.", "HSE06 single point with band energies (28 atoms, 12 k-points, bands at 8 k-points): 79 s on 16 vCPUs (Intel Xeon).", "r²SCAN+SOC single point with band energies (28 atoms, 70 k-points, with a search for the band edges over many further k-points): 71 s on 16 vCPUs (Intel Xeon).", "HSE06+SOC single point with band energies (28 atoms, 50 k-points, bands at 2 k-points): 32 min on 8 vCPUs (Intel Xeon).", "Together these used 8.0 vCPU-hours."]}}